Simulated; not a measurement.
{"formula": "Y4Ag2AuAl", "space_group": "R-3m", "property": "relaxed structure and formation energy", "method": {"name": "r²SCAN", "program": "our DFT code", "known_error": "On alloys and other crystals with few anions or none in our tests, it missed measured formation enthalpies by 0.05 eV per atom and volumes by 1.5% on average. Its competing phases and elements may have used any of our builds. Put on one zero, their energies agreed within 0.13 meV per atom in nine of ten, but about one magnetic run in fifty ended in another state."}, "notes": ["A learned potential took the relaxation's first steps, and DFT finished it. No distortion of lower symmetry was looked for, except any that an order of spins or orbitals brings, so the crystal may be unstable against one.", "The values with spin–orbit coupling rest on a further run, with no atom moved. All the others leave it out. In our tests on six compounds, our DFT code and VASP differed by 0.01 eV per atom on average in the coupling's effect on the formation energy.", "The hull is built from a list of measured and predicted phases of these elements, in the same method. Most of those were relaxed by a learned potential and then loosely by DFT, which in a few left the potential's cell as it was.", "In our tests the cohesive energies of 22 transition metals missed by 0.4 eV per atom on average, and a compound carries its elements' errors in proportion.", "The states at the Fermi level are averaged over about 0.1 eV.", "A label such as Y1 counts that element's sites, in the structure's order.", "The formation energy is relative to hcp Y (ferromagnetic in r²SCAN, unlike the real metal; the moments lower that metal by about 40 meV per Y atom), fcc Ag, fcc Au and fcc Al.", "Our list of phases has no other structure of this formula, so none was compared."], "values": {"formation_energy_eV_per_atom": -0.514, "energy_above_hull_meV_per_atom": 9, "cohesive_energy_eV_per_atom": 4.17, "band_gap_eV": 0.0, "states_at_fermi_level_per_eV_per_atom": 0.66, "unenhanced_sommerfeld_coefficient_mJ_per_K2_per_mol_of_atoms": 1.55, "density_g_per_cm3": 6.98, "volume_Å3_per_atom": 23.63, "magnetic_order": "none", "formation_energy_with_spin_orbit_eV_per_atom": -0.526, "band_gap_with_spin_orbit_eV": 0.0, "states_at_fermi_level_with_spin_orbit_per_eV_per_atom": 0.62, "dimensions_of_bonding": 3, "is_polar": false, "nearest_neighbours_Å": {"Y–Ag": 3.04, "Y–Au": 3.06, "Y–Al": 3.16}, "neighbours": {"Y1": "4 Ag (1 at 3.04 and 3 at 3.05 Å), 1 Au at 3.06 Å, 3 Al at 3.16 Å and 6 Y (3 at 3.60 and 3 at 3.71 Å)", "Y2": "3 Au at 3.11 Å, 1 Al at 3.20 Å, 4 Ag (3 at 3.22 and 1 at 3.25 Å) and 6 Y (3 at 3.55 and 3 at 3.60 Å)", "Ag": "8 Y at 3.04 to 3.25 Å and 3 Al at 3.52 Å", "Au": "8 Y (2 at 3.06 and 6 at 3.11 Å) [cube]", "Al": "8 Y (6 at 3.16 and 2 at 3.20 Å) and 6 Ag at 3.52 Å"}, "shortest_distances_of_other_pairs_Å": {"Ag–Au": 3.72}, "lowest_mixture_of_other_formulas": [{"formula": "YAg", "space_group": "Pm-3m", "share_of_atoms": 0.5, "formation_energy_eV_per_atom": -0.323, "structure_is_from": "the Materials Project"}, {"formula": "YAl2", "space_group": "Fd-3m", "share_of_atoms": 0.188, "formation_energy_eV_per_atom": -0.581, "structure_is_from": "the Materials Project"}, {"formula": "Y2Au", "space_group": "Pnma", "share_of_atoms": 0.188, "formation_energy_eV_per_atom": -0.709, "structure_is_from": "the Materials Project"}, {"formula": "YAu", "space_group": "Cmcm", "share_of_atoms": 0.125, "formation_energy_eV_per_atom": -0.957, "structure_is_from": "the Materials Project"}], "energy_above_that_mixture_meV_per_atom": 9}, "structure": {"cell": {"a": 5.109, "c": 25.091}, "sites": [["Y", "6c", 0, 0, 0.1218], ["Y", "6c", 0, 0, 0.3726], ["Ag", "6c", 0, 0, 0.2429], ["Au", "3a", 0, 0, 0], ["Al", "3b", 0, 0, 0.5]], "relaxed_in": "r²SCAN", "before_relaxation": {"source": "a calculated one from the Alexandria database", "space_group": "R-3m", "cell": {"a": 5.131, "c": 25.232}, "sites": [["Y", "6c", 0, 0, 0.1225], ["Y", "6c", 0, 0, 0.3731], ["Ag", "6c", 0, 0, 0.2439], ["Au", "3a", 0, 0, 0], ["Al", "3b", 0, 0, 0.5]]}}, "notes_on_the_results": {"notes": ["No lower state came from starting with parallel or opposed spins."]}, "run_times": {"relaxation_and_ground_state": ["The learned potential PET-MAD, first guess at the structure, which DFT may not use (8 atoms): 17 s on 4 vCPUs (AMD EPYC).", "Our DFT code, r²SCAN single point, 11 runs: from 7 s (8 atoms, 196 k-points, light settings) to 33 s (16 atoms, 98 k-points, spin-polarised, light settings) on 4 vCPUs (AMD EPYC), summing to 3.0 min.", "Our DFT code, r²SCAN relaxation (8 atoms, 242 k-points, 4 steps): 11 s on 16 vCPUs (AMD EPYC).", "Our DFT code, r²SCAN single point with band energies (8 atoms, 256 k-points, bands at 150 k-points): 7 s on 16 vCPUs (AMD EPYC).", "Our DFT code, r²SCAN single point with density of states (8 atoms, 108 k-points, 864-point k-mesh for the density of states): 19 s on 4 vCPUs (AMD EPYC).", "Our DFT code, r²SCAN+SOC single point with density of states (8 atoms, 108 k-points, 864-point k-mesh for the density of states): 15 s on 16 vCPUs (AMD EPYC).", "Together these used 23 vCPU-minutes."]}}